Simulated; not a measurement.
{"formula": "CuTi4Se8", "space_group": "F-43m", "property": "orbital make-up of the electronic states", "method": {"name": "r²SCAN, with Löwdin's projections of the states", "program": "our DFT code", "known_error": "In our tests on 61 crystals, our DFT code and VASP agreed within 0.05 eV on a centre and 1 point on a share nine times in ten, but another choice of orbitals often changes a share by 10 to 60% of itself, and typically moves a centre by 0.1 eV, or by 0.3 for an early metal's d and 0.7 for a metal's p."}, "notes": ["Our DFT code projects the states on free atoms' orbitals, made orthogonal by Löwdin's method, and our own script averages over energy, so counts and shares are approximate.", "A shell's centre is the mean energy of the middle 80% of its filled states, over all its element's atoms, and its marks are the means around their 10% and 90% points. Its count includes its share of the bonds, so a formally empty shell has one too.", "Energies are from the Fermi level, and states are counted down to −12 eV, or −17 for Ti 3d and Se 4p. A shell may have gaps between its marks, so its centre is a mean and needn't be a level. Weight in a distant band can pull a mark far out, and the centre too.", "Densities of states are of both spins, and are converged to about 5%, except beside narrow peaks and in dips. Those at the Fermi level are averaged over about 0.1 eV, so beside a steep edge they take in its tail.", "The rest of the states lies in shells that aren't named, such as most elements' outer s, or in no orbital, as between the atoms. Most metals' empty p shells aren't projected on, so their neighbours' counts and shares take in part of that weight.", "These states are calculated without spin–orbit coupling, which would split Se 4p."], "caution": "The crystal's structure or ground state is in some doubt; see the notes after the results.", "values": {"filled_shells": {"Cu 3d": {"electrons_per_atom": 9.7, "centre_eV": -2.51, "lower_mark_eV": -4.1, "upper_mark_eV": -1.3}, "Ti 3d": {"electrons_per_atom": 2.7, "centre_eV": -3.09, "lower_mark_eV": null, "upper_mark_eV": -0.8}, "Se 4p": {"electrons_per_atom": 4.6, "centre_eV": -3.43, "lower_mark_eV": -5.2, "upper_mark_eV": -1.6}}, "states_at_the_fermi_level_per_eV_per_atom": 0.51, "mean_states_per_eV_per_atom_in_ranges_from_the_fermi_level": {"−1.5 to 0 eV": 0.33, "−0.3 to 0 eV": 0.25, "0 to 0.3 eV": 0.74, "0 to 1.5 eV": 1.13}, "shares_at_the_fermi_level_percent": {"Ti 3d": 81, "Se 4p": 13, "Cu 3d": 1, "the rest": 4}, "states_at_the_fermi_level_per_eV_per_atom_of_its_element": {"Cu 3d": 0.076, "Ti 3d": 1.35, "Se 4p": 0.11}}, "structure": {"cell": {"a": 10.42}, "sites": [["Cu", "4a", 0, 0, 0], ["Ti", "16e", 0.3795, 0.3795, 0.3795], ["Se", "16e", 0.1302, 0.1302, 0.1302], ["Se", "16e", 0.6234, 0.6234, 0.6234]], "relaxed_in": "r²SCAN", "starting_structure": "a calculated one from the Alexandria database"}, "ground_state": {"method": "r²SCAN", "program": "our DFT code", "energy_above_hull_meV_per_atom": 5, "magnetic_order": "ferromagnetic", "kind_of_order_is_decided_in_this_method": false}, "notes_on_the_results": {"notes": ["Part of Ti 3d lies far down, among the s bands, which pull its lower mark down to −7.1 eV, so that isn't given as a value.", "Within 1.5 eV of the Fermi level the density of states, per eV and atom and averaged over about 0.1 eV, is highest (1.76) at +1.15 eV. It stays above half of that from +0.48 to +1.48 eV. Within 1.5 eV of the Fermi level it is lowest (0.061) at −0.35 eV.", "The remaining notes are on the crystal's structure and ground state.", "The magnetic order is undecided, since the lowest states are too close to rank with confidence. DFT often gives a metal weak moments that the real one lacks, so this one's may not be real."]}, "run_times": {"this_property": ["Our DFT code, r²SCAN single point with density of states (13 atoms, 6×6×6 k-mesh, 11×11×11 k-mesh for the density of states, spin-polarised): 68 s on 16 vCPUs (AMD EPYC)."]}}